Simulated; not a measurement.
{"formula": "Fr2KCeF6", "space_group": "Fm-3m", "property": "electric field gradients and quadrupole couplings", "method": {"name": "r²SCAN+U (U = 1 eV on Ce)", "program": "dft", "known_error": "In our tests on 74 crystals, none a known magnet or with a U, 83 quadrupole couplings lay typically 10% from the measured ones, but small ones can be far off, and in four salts with nearly degenerate d orbitals Fe's Mössbauer splittings were mostly 1.6 to 3 times too large."}, "notes": ["The gradients are for atoms at rest. Vzz is the tensor's principal value of largest size.", "Spin–orbit coupling is left out, which can move the gradients at and beside Ce. In our tests it moved some heavy elements' by next to nothing, and Bi's in Bi₂Se₃ by over half.", "The gradients are those of the magnetic state, whose order, uneven filling of the orbitals or slight distortion can give a site a gradient or an asymmetry that the structure's symmetry forbids. Where it makes a site's atoms differ, the largest is given.", "The remaining notes are on the crystal's structure and ground state.", "Nearly all the compounds of Fr from which the hull is built are copies of like elements' compounds, so a missing competing phase is likelier than usual.", "In our tests on UO₂, CeO₂ and CeF₃, the gap in r²SCAN+U was about 1 to 3 eV too narrow (against the measured gaps in Chen and Kaltsoyannis, J. Phys. Chem. C 126, 11426, 2022; Lukens et al., Chemical Science, 2023; and Itoh et al., Journal of Luminescence, 2009).", "r²SCAN+U can choose the wrong magnetic order, or give one to a crystal that really has none."], "caution": "The crystal's structure or ground state is in some doubt; see the notes after the results.", "values": {"sites": {"Fr": {"Vzz_1e21_V_per_m2": 0.0}, "K": {"Vzz_1e21_V_per_m2": 0.0}, "Ce": {"Vzz_1e21_V_per_m2": 0.0}, "F": {"Vzz_1e21_V_per_m2": -0.71, "asymmetry": 0.0, "Vzz_axis": "along ⟨100⟩ (along its bonds to Ce and K)"}}}, "structure": {"cell": {"a": 9.713}, "sites": [["Fr", "8c", 0.25, 0.25, 0.25], ["K", "4a", 0, 0, 0], ["Ce", "4b", 0.5, 0.5, 0.5], ["F", "24e", 0.2641, 0, 0]], "relaxed_in": "r²SCAN+U (U = 1 eV on Ce)", "starting_structure": "a guess, made by putting other elements into another crystal's structure, with its cell estimated from like compounds, by learned potentials and a fit to DFT's volumes"}, "ground_state": {"method": "r²SCAN+U", "program": "dft", "energy_above_hull_meV_per_atom": 0, "magnetic_order": "ferromagnetic", "kind_of_order_is_decided_in_this_method": false}, "notes_on_the_results": {"notes": ["Among the atoms of F, Vzz lies along 3 different directions.", "By Löwdin's projections, F's p orbital along the axis of Vzz holds 1.88 electrons, and the two across it 1.91 each on average. These counts move charge from anions to cations, so they compare only between sites with like neighbours, and to about 0.03 electron. In our tests an imbalance of under 0.2 electron followed the gradient poorly.", "The remaining notes are on the crystal's structure and ground state.", "The magnetic order is undecided, since the lowest states are too close to rank with confidence.", "The electrons with a U may settle in several states, and this is the lowest that a search found in this cell."]}, "run_times": {"this_property": ["r²SCAN+U single point with electric field gradients (10 atoms, 6×6×6 k-mesh, spin-polarised): 21 s on 4 vCPUs (AMD EPYC).", "r²SCAN+U single point (10 atoms, 6×6×6 k-mesh, spin-polarised): 23 s on 4 vCPUs (AMD EPYC).", "Together these used 2.9 vCPU-minutes."]}}